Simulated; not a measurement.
{"formula": "Na2LiAlF6", "space_group": "P2_1/c", "property": "orbital make-up of the electronic states", "method": {"name": "r²SCAN, with Löwdin's projections of the states", "program": "our DFT code", "known_error": "In our tests on 61 crystals, our DFT code and VASP agreed within 0.05 eV on a centre and 1 point on a share nine times in ten, but another choice of orbitals often changes a share by 10 to 60% of itself, and typically moves a centre by 0.1 eV, or by 0.3 for an early metal's d and 0.7 for a metal's p."}, "notes": ["Our DFT code projects the states on free atoms' orbitals, made orthogonal by Löwdin's method, and our own script averages over energy, so counts and shares are approximate.", "A shell's centre is the mean energy of the middle 80% of its filled states, over all its element's atoms, and its marks are the means around their 10% and 90% points. Its count includes its share of the bonds, so a formally empty shell has one too.", "What a shell has below the lowest energy that is counted, as in the 2s bands of N, O and F, is left out, so its count can be short.", "Energies are from the valence-band top, and states are counted down to −12 eV. A shell may have gaps between its marks, so its centre is a mean and needn't be a level. Weight in a distant band can pull a mark far out, and the centre too.", "The shares of the highest filled and the lowest empty state are means over any states that are degenerate with them. Those within 0.3 eV can differ, since a flatter band nearby can outweigh that state.", "The remaining notes are on the crystal's structure and ground state.", "The gap of a halide in r²SCAN is typically 25 to 35% too narrow, by our tests."], "caution": "Some of these results are doubtful; see the notes after them.", "values": {"filled_shells": {"Al 3p": {"electrons_per_atom": 0.5, "centre_eV": -2.7, "lower_mark_eV": -3.1, "upper_mark_eV": -1.7}, "F 2p": {"electrons_per_atom": 5.7, "centre_eV": -1.35, "lower_mark_eV": -3.1, "upper_mark_eV": -0.2}}, "shares_within_0.3_eV_of_the_valence_band_top_percent": {"F 2p": 99}, "shares_within_0.3_eV_of_the_conduction_band_bottom_percent": {"F 2p": 2, "Al 3p": 1, "the rest": 98}, "shares_of_the_highest_filled_state_percent": {"F 2p": 100}, "shares_of_the_lowest_empty_state_percent": {"the rest": 100}}, "structure": {"cell": {"a": 5.222, "b": 5.338, "c": 9.063, "beta": 125.05}, "sites": [["Na", "4e", 0.239, 0.0468, 0.7497], ["Li", "2a", 0, 0, 0], ["Al", "2d", 0.5, 0, 0.5], ["F", "4e", 0.1816, 0.1935, 0.4605], ["F", "4e", 0.2674, 0.7225, 0.457], ["F", "4e", 0.3432, 0.0217, 0.2636]], "relaxed_in": "r²SCAN", "starting_structure": "a measured one from the Crystallography Open Database"}, "ground_state": {"method": "r²SCAN", "program": "our DFT code", "energy_above_hull_meV_per_atom": 0, "magnetic_order": "none"}, "notes_on_the_results": {"notes": ["The rest of the states lies in shells that aren't named, such as most elements' outer s, or in no orbital, as between the atoms. At the conduction-band bottom it is so large that the named shells are a poor description. Most metals' empty p shells aren't projected on, so their neighbours' counts and shares take in part of that weight.", "The remaining notes are on the crystal's structure and ground state.", "Learned potentials relaxed some other structures of this formula and put them higher, and DFT didn't calculate them, so one may still be lower."]}, "run_times": {"this_property": ["Our DFT code, r²SCAN single point with density of states (20 atoms, 100 k-points, 968-point k-mesh for the density of states): 27 s on 16 vCPUs (AMD EPYC)."]}}